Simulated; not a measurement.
{"formula": "LaIrPtAl5", "space_group": "Imm2", "property": "optical response and colour of a metal", "method": {"name": "r²SCAN", "program": "dft", "known_error": "In our tests on 21 metals, its reflectance near 633 nm missed the measured one by 4 percentage points in the median, but by 19 to 28 in copper, TiN and AuAl₂, and in an earlier test by 38 in VN."}, "notes": ["The spectrum is that of independent particles, without local fields or spin–orbit coupling. The free electrons' damping isn't calculated, but taken as 0.1 eV. The transitions between bands are smeared by 0.1 eV, and their lifetimes, which would smooth peaks and dips, are left out.", "A reflectance is a flat surface's at normal incidence, and the colour is that of its mirror reflection in daylight. They and ε are means over polarisations. The film is free-standing and has that mean ε, and the sunlight is AM1.5G. The sphere is far smaller than the wavelength, and a value for a range is a mean over photon energy.", "r²SCAN misplaces the f levels of La, so the transitions from or to them are unreliable.", "The lowest plasmon is taken as the first energy at which ε₁ rises through zero with an ε₂ under 2, or under 5 if that zero is sharp. The strongest peak of energy loss can lie far higher. Over 8 eV ε₁ often grazes zero, so the plasmon can be many eV wide, and another zero could have counted. Its energy hasn't been tested against measurement."], "values": {"unscreened_plasma_energy_of_free_electrons_eV": 4.77, "least_unscreened_plasma_energy_over_polarisations_eV": 3.96, "polarisation_of_plasmon_and_onset": "along a", "lowest_plasmon_eV": 15.25, "interband_onset_eV": null, "reflectance_percent": {"450 nm": 52, "550 nm": 54, "633 nm": 55, "650 nm": 56}, "permittivity_at_633_nm": {"ε1": -2.3, "ε2": 19}, "interband_ε2": {"0.5 eV": 36, "0.75 eV": 35, "1 eV": 34, "1.25 eV": 28, "1.5 eV": 24, "2 eV": 18, "3 eV": 12, "5 eV": 8.4}, "plasmonic_quality_−ε1/ε2_at_633_nm": 0.12, "colour_CIELAB": {"L*": 79, "a*": 0, "b*": 1, "C*": 1}, "sunlight_absorbed_by_an_opaque_piece_percent": 40, "daylight_through_a_10_nm_film_percent": 25, "width_of_hyperbolic_range_eV": 0.0, "absorption_of_a_small_sphere_in_water_um2_per_um3": {"400 to 700 nm": 18, "700 to 1350 nm": 5.4}, "mean_interband_ε2_from_800_to_2500_nm": 32}, "structure": {"cell": {"a": 4.114, "b": 7.282, "c": 9.951}, "sites": [["La", "2a", 0, 0, 0], ["Ir", "2b", 0, 0.5, 0.2379], ["Pt", "2b", 0, 0.5, 0.7602], ["Al", "2b", 0, 0.5, 0.0004], ["Al", "4d", 0, 0.1859, 0.6599], ["Al", "4d", 0, 0.1911, 0.3434]], "relaxed_in": "r²SCAN", "starting_structure": "a calculated one from the Open Quantum Materials Database"}, "ground_state": {"method": "r²SCAN", "program": "dft", "energy_above_hull_meV_per_atom": 33, "magnetic_order": "none"}, "notes_on_the_results": {"notes": ["The free electrons' plasma energy is 4.77 eV (5.3 along a, 4.0 along b and 5.0 along c). The plasmon is given for light polarised along a, where the crystal conducts best. That polarisation's ε₁ first rises through zero at 4.03 eV, but with an ε₂ of 8.1 that is too damped to count as a plasmon. The lowest zero that is sharp, or has little loss, is the plasmon at 15.25 eV.", "For light polarised along a, the ε₂ of the transitions between bands is already over 1 at 0.3 eV, the lowest energy that is looked at, so no onset is given. A clear window, in which it stays under 1 just above the plasmon, is looked for only where the plasmon lies under 5 eV.", "The absorption of a small sphere of it in water has no strong, clear peak between 0.5 and 5 eV, but rises to 61 μm² per μm³ by 5 eV. The sphere's plasmon needs ε₁ near −3.5 and a small ε₂.", "From 3.72 eV to 4.86 eV, ε₁ is negative for one polarisation and positive for another, and that is the widest of several such stretches. But to count as hyperbolic it has to be larger in size than ε₂ in both, and no such range is 0.05 eV wide. Within that stretch it comes nearest at 4.52 eV, where ε is −0.66 + 8.1i along a, −1.9 + 9.0i along b and 1.5 + 9.2i along c."]}, "run_times": {"this_property": ["r²SCAN single point with independent-particle optics (8 atoms, 432 k-points, 216-point k-mesh for the optics, 98 bands, k·p interpolation between the k-points): 76 s on 4 vCPUs (AMD EPYC)."]}}